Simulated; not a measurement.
{"formula": "V6CrCo", "space_group": "Pm-3", "property": "magnetic ground state among collinear orders", "method": {"name": "r²SCAN", "program": "dft", "known_error": "On metals of V to Ni other than oxides and halides in our tests, it told rightly whether a magnet has a net moment or is an antiferromagnet in 82 of 96, made strong magnets' net moments 14% too large on average, and gave moments to 13 of 22 that have no magnetic order. Its competing phases and elements may have used any of our builds. Put on one zero, their energies agreed within 0.13 meV per atom in nine of ten, but about one magnetic run in fifty ended in another state."}, "notes": ["The moments are spins alone, and a site's is that within a sphere whose radius is about 0.4 of its atom's shortest bond.", "r²SCAN puts the magnetic metals Cr, Fe and Co too low in energy beside many of their compounds, so one that has been made can seem unstable, most of all where that element is among its competing phases.", "Plain r²SCAN's moments in the antiferromagnetic metals that we tested were about right where the measured ones are large, but 1 to 2 μB too high where those are about 2 μB or less. Plain r²SCAN also gives moments, small or large, to many metals that have no magnetic order."], "caution": "Some of these results are doubtful; see the notes after them.", "structure": {"cell": {"a": 4.659}, "sites": [["V", "6f", 0.2519, 0, 0.5], ["Cr", "1a", 0, 0, 0], ["Co", "1b", 0.5, 0.5, 0.5]], "relaxed_in": "r²SCAN", "starting_structure": "a calculated one from the Alexandria database"}, "values": {"magnetic_order": "antiferromagnetic", "kind_of_order_is_decided_in_this_method": true, "net_moment_μB_per_formula_unit": 0.0, "site_moments_μB": {"V": [0.1, -0.1, 0.04, -0.04, 0.0], "Cr": [1.36, -1.36]}, "list_of_orders": [{"order": "the ground state's order (spins opposed in 1/3 of the Cr–Cr pairs at 4.66 Å)", "energy_meV_per_magnetic_atom": -10.1}, {"order": "parallel spins", "energy_meV_per_magnetic_atom": 0}, {"order": "spins opposed in half of the Cr–Cr pairs at 4.66 Å", "energy_meV_per_magnetic_atom": 12.0}, {"order": "spins opposed in 2/3 of the Cr–Cr pairs at 4.66 Å (0.9 μB on Cr)", "energy_meV_per_magnetic_atom": 13.5}]}, "ground_state": {"method": "r²SCAN", "program": "dft", "energy_above_hull_meV_per_atom": 40}, "notes_on_the_results": {"notes": ["By their coarse meshes of k-points, the list's energies can be several meV off.", "Spins are opposed in 1/3 of the Cr–Cr pairs at 4.66 Å and in 2/3 at 6.59 Å. The spins form alternating (100) layers, 4.7 Å apart.", "This is the lowest state found from 17 collinear starts. The list's distances and energies, per Cr, are from rougher runs with fewer k-points, on the structure relaxed from parallel spins. With the two compared states relaxed and with the full k-points, this state lies 7.9 meV per Cr below parallel spins. The list leaves out the state without moments, which lies at +22."]}}